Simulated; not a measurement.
{"formula": "In2V0.75Ti0.25O5", "space_group": "Pna2_1", "property": "random alloy", "of": {"alloy": "In2V1-xTixO5", "x": 0.25}, "method": {"name": "r²SCAN+U (U = 1.4 eV on Ti and 1 eV on V) on a special quasirandom cell of 128 atoms, at 0 K and without the entropy of mixing; the gap is HSE06's without spin–orbit coupling, from that cell's highest filled level to its lowest empty one", "program": "The DFT code, and icet 4.0 for the arrangement", "known_error": "In our tests on seven magnetic oxides of Ti or V, HSE06's gap was 0.9 to 2.2 eV wider than the measured one."}, "notes": ["The gap is that of one small arrangement, whose outermost levels may lie on a few atoms, so it can differ in a larger cell.", "In our tests two codes' mixing energies differed by up to 1.3 meV per atom, which here would be 0.06 eV in the interaction parameter.", "HSE06 can hold up the moments of an open d shell, and open a false gap in a compound that is really a metal, or make a real gap far too wide.", "r²SCAN+U can choose the wrong magnetic order for an end member, or give one to a crystal that really has none.", "The cell holds only 4 Ti atoms, so it is a rough stand-in for a random alloy.", "The formation energy is relative to tetragonal In, Ti's fitted energy, V's fitted energy and O₂'s fitted energy.", "The TiO₂ on the hull lies 8 meV per atom below its usual form, which is in space group P4_2/mnm (COD 9001681)."], "caution": "Some of these results are doubtful; see the notes after them.", "values": {"band_gap_eV": 2.15, "mixing_energy_meV_per_atom": 0.0, "interaction_parameter_eV_per_shared_site": 0.001, "formation_energy_eV_per_atom": -2.215, "net_spin_moment_μB_per_atom": 0.09, "mean_sizes_of_spin_moments_in_atomic_spheres_μB": {"V": 0.75}, "density_g_per_cm3": 6.35, "volume_Å3_per_atom": 11.76, "volume_above_vegards_law_percent": 0.0}, "structure": {"cell": {"a": 7.264, "b": 14.92, "c": 3.473}, "sites": [["In", "4a", 0.0994, 0.0838, -0.0008], ["In", "4a", 0.1712, 0.7394, 0], [{"V": 0.75, "Ti": 0.25}, "4a", 0.1085, 0.4229, 0.9909], ["O", "4a", 0.0617, 0.1759, 0.4998], ["O", "4a", 0.07, 0.4529, 0.4984], ["O", "4a", 0.1276, 0.6494, 0.4986], ["O", "4a", 0.1551, 0.9951, 0.4989], ["O", "4a", 0.2408, 0.3217, 0.0024]], "relaxed_in": "r²SCAN+U", "starting_structure": "one between the relaxed In2VO5 and In2TiO5, both begun in the structure of In2VO5, which is a measured one from the Crystallography Open Database"}, "ground_state": {"method": "r²SCAN+U", "program": "dft", "energy_above_hull_meV_per_atom": 0}, "notes_on_the_results": {"notes": ["The cell's spins were started in the ferromagnetic order that was found for In2VO5, with its ions' orbitals filled as in the end members. No other start was tried, so a lower state may exist, and a real alloy's spins may be disordered. The mixing energy is taken from each end member's own lowest state, which for In2TiO5 has no moments.", "A U can give moments to a compound with one d electron that really has none, as it does the metal SrVO₃, and VO₂, whose ions really pair. An end member here has similarly small moments, so the alloy's values may share that doubt.", "The structure is the supercell's average, in In2VO5's symmetry, and the atoms lie up to 0.08 Å from its sites. A learned potential took the relaxation's first steps, and DFT finished it."]}, "run_times": {"this_property": ["The learned potential PET-OMat, first guess at the structure, which DFT may not use (32 atoms): 11 s on 4 vCPUs (AMD EPYC).", "r²SCAN+U single point, 8 runs (32 atoms): from 31 s (16 k-points, spin-polarised, light settings) to 5.8 min (128 k-points, spin-polarised) on 4 vCPUs, summing to 13 min.", "r²SCAN+U single point, 12 runs (spin-polarised, light settings): from 24 s (32 atoms, 56 k-points) to 67 s (64 atoms, 28 k-points) on 16 vCPUs (AMD EPYC), summing to 7.8 min.", "r²SCAN+U search for the lowest filling of the orbitals, 3 runs (32 atoms, 10 k-points, spin-polarised, light settings): 19 s to 6.7 min each on 4 vCPUs (AMD EPYC), summing to 7.9 min.", "r²SCAN+U relaxation, 4 runs (32 atoms, spin-polarised): from 40 s to 55 s (both of those: 108 k-points, 2 steps) on 16 vCPUs (AMD EPYC), summing to 3.3 min.", "r²SCAN+U relaxation (32 atoms, 56 k-points, spin-polarised, 5 steps): 7 s on one H100 GPU.", "r²SCAN+U relaxation (32 atoms, 56 k-points, spin-polarised, 2 steps): 2.9 min on 4 vCPUs (Intel Xeon 6975P-C).", "r²SCAN+U single point with band energies (32 atoms, 108 k-points, bands at 103 k-points, spin-polarised): 2.2 min on 16 vCPUs (Intel Xeon).", "r²SCAN+U single point with band energies (32 atoms, 108 k-points, bands at 27 k-points, spin-polarised): 5 s on one H100 GPU.", "The learned potential PET-MAD, first guess at the structure, which DFT may not use (32 atoms): 17 s on 4 vCPUs (Intel Xeon).", "r²SCAN+U single point (32 atoms, 30 k-points, spin-polarised): 59 s on 4 vCPUs (Intel Xeon).", "r²SCAN+U single point, 2 runs: 13 s (32 atoms, 108 k-points) and 13 min (128 atoms, 32 k-points, spin-polarised) on 16 vCPUs (Intel Xeon).", "r²SCAN+U relaxation, 2 runs: 29 s (32 atoms, 30 k-points, 8 steps) and 14 min (128 atoms, 18 k-points, spin-polarised, 6 steps) on 16 vCPUs (Intel Xeon).", "r²SCAN+U single point with band energies, 4 runs: from 24 s (32 atoms, 108 k-points, bands at 25 k-points) to 39 min (128 atoms, 32 k-points, bands at 95 k-points, spin-polarised) on 16 vCPUs (Intel Xeon), summing to 53 min.", "The learned potential PET-OMat, relaxations of the shaken end members, with the choice of their supercell (128 atoms): 37 s on 4 vCPUs (Intel Xeon).", "icet and the learned potential PET-OMat, search for a special quasirandom structure, and its relaxation to start DFT from (128 atoms): 54 s on 4 vCPUs (Intel Xeon).", "r²SCAN+U relaxation, unconverged, 4 runs (128 atoms, 18 k-points, spin-polarised): from 24 min to 36 min (both of those: 7 steps) on 16 vCPUs (Intel Xeon), summing to 2.0 h.", "HSE06 single point with band energies (128 atoms, 4 k-points, bands at 3 k-points, spin-polarised): 12 min on 32 vCPUs (Intel Xeon).", "Together these used 65 vCPU-hours and 12 s of an H100.", "Its runs, timed or not, include those on its pure end members."]}}